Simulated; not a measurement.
{"step": "Ru(PhEt)(chd)* + O* → Ru(PhEt)* + cyclo[CH(O)CH2CH2CHCHCH]*", "covered_by": "O*, 12 in the cell, or 7.5 a nm²", "abbreviations": {"PhEt": "ethylbenzene, C8H10", "chd": "1,3-cyclohexadiene, C6H8"}, "face": "Ru(0001)", "about": "Part of a network of reactions for the thermal atomic layer deposition of Ru on itself. The slab was cut from the crystal at rev-vdW-DF2's lattice (a = 2.711, c = 4.276 Å), and is 6.4 Å thick, with its lowest 50% of atoms held. In rev-vdW-DF2's tests of this slab with Cl, CO and an adatom, a finer k-mesh than the energies' moved an energy of adsorption by up to 0.01 eV (0.5%), a wider cell (where the site was the same) by 0.01 eV (0.6%), and more held layers by 0.07 eV (3.3%), where the percentages are of those energies' mean size.", "method": "Plane-wave PAW DFT in our DFT code. rev-vdW-DF2 made the structures and vibrations, from starts that learned potentials proposed, and r²SCAN+rVV10, optB88-vdW and RPBE are single points on those structures. optB88-vdW is close kin to rev-vdW-DF2, so their agreement shows little. RPBE has no dispersion, so it binds large fragments too weakly, to the slab and to each other. A star marks what is adsorbed. Energies are electronic, with no zero-point energy unless they say so. PET-MAD ran with D3 dispersion. The slab is Ru100, with its lowest 50 atoms held, in a cell of 1.59 nm² by 27.5 Å, with a dipole correction. Its k-mesh is 2×2 shifted for structures and 3×3 shifted for energies, which are extrapolated from a Gaussian smearing of 0.2 eV. Each energy had a search for lower electronic states. rev-vdW-DF2's also tested for a magnet, and the other methods have spin only where it found one. In a bond or a structure the slab's atoms are marked (s) and the layer's (l), and z is from the slab's highest atom under the layer alone. Atoms count as bonded within 1.22 times the sum of their covalent radii plus 0.1 Å, and hollows of different stacking aren't told apart. Wavenumbers are with the slab held still, so by the reduced mass the stretch of a bond to one of its atoms is too low, by up to about half where that atom is much the lighter. The layer is held still too, so the stretch of a heavy atom's bond to one of its light atoms can be several times too low. The layer's copies are spectators, and whatever the equation names is added to them. Every structure has that same count, which stay whole on the slab but are arranged anew, and its energy is taken against the layer alone, as its own search arranged it, which needn't be the lowest way. What is added can squeeze the spectators into the rest of a small cell, which can cost more than on a wide face at this coverage. Only a metal atom that is added, bare or in a complex, may bond to spectators, and not if one of its ligands is their like. Any other bond to one counts as another species, and so as another step. Whether such a layer would form, or last at a process's temperature, isn't tested here. Each reactant and product is at its lowest found, in a cell of its own with the whole layer. But Ru(PhEt)(chd)* was sought by landing the free molecule, so a lower form may lie behind a barrier. A path may pass through such a form, and the values still count from the given one.", "the_layer_alone_in_rev-vdW-DF2": {"copies_by_their_bonds": {"O to 3 Ru": 12}}, "search": "The learned potential PET-MAD began 64 scans, and refined the lowest. DFT tried 4 of its lowest paths, and a lower one may exist. Moves between sites, of the spectators too, are taken to be faster than the step.", "known_errors": ["Against 15 barriers of small molecules on Ru, Rh, Ir and NiAl, derived from measurements (three are those of functionals that match molecular beams, one of them RPBE), the mean absolute error was 0.41 eV (46% of the mean size) in rev-vdW-DF2, 0.50 (55%) in r²SCAN+rVV10, 0.35 (39%) in optB88-vdW and 0.16 (18%) in RPBE. On average rev-vdW-DF2 put the 7 from the gas 0.56 eV (77%) too low, the 5 splittings on the surface 0.29 eV (31%) too low and the 3 recombinations 0.28 eV (22%) too high. In rev-vdW-DF2, 29 differences between them of over 0.2 eV (0.87 on average) were 58% off, and 86% had the right sign. So rev-vdW-DF2 missed our pass mark (0.2 eV and 25%, with differences under 50% off and 85% right in sign). RPBE met it. Trends between faces are barely tested. No measured case had a halogen, a precursor or a large ligand, or was on Mo or a silicide.", "In all 26 whole reactions that were checked against tabulated enthalpies (of metal halides, carbonyls and RuO₄), all four methods put the way from the gaseous precursor to the film too far uphill, by a mean 1.6 to 1.9 eV a molecule (47% to 57% of the mean size). Their spread doesn't show this error, and how it's shared among the steps is unknown.", "That check is of clean faces. Among spectators only two values were checked, water's binding among O on Ru and CO's barrier to burning among O on Rh (with 0.44 of a layer, against the measured 0.5), and the mean absolute error was 0.18 eV (20% of the mean size) in rev-vdW-DF2, 0.33 (37%) in r²SCAN+rVV10, 0.18 (21%) in optB88-vdW and 0.27 (30%) in RPBE. These are too few for a pass.", "A lower arrangement may exist. A fragment that is no step's reactant has seldom had such a start.", "It found one for 1 of the 2 that had none.", "In 14 random cases with no spin in the narrower cells, VASP's r²SCAN+rVV10 gave the saddles' heights over their two ends within 0.008 eV of this program's on average (1.0% of their mean size), and 0.04 eV at worst."], "outcome": "On the lowest proposed path DFT couldn't converge this step's saddle, so the barrier is only an estimate, which may be too high or too low. The top is no stationary point: DFT relaxed it with its reacting coordinates held where PET-MAD's path was highest, and with springs on any other bond within the adsorbate that was about to part. Its distances from the slab were held too, as a first relaxation slid away from that point or was otherwise unsound. ", "in_rev-vdW-DF2": {"apart": {"Ru(PhEt)(chd)*": "C to 1 Ru (×3)", "O*": "O to 3 Ru"}, "at_the_top": {"bonds_to_the_slab_Å": {"O34–Ru(s)": [2.0, 2.01, 2.06]}, "own_bonds_Å": {"C2–C6": 1.53, "Ru1–C9": 2.22, "C6–C9": 1.5, "Ru1–C10": 2.21, "C9–C10": 1.42, "Ru1–C12": 2.25, "C10–C12": 1.42, "Ru1–C14": 2.24, "C12–C14": 1.41, "Ru1–C16": 2.17, "C14–C16": 1.42, "Ru1–C18": 2.14, "C9–C18": 1.44, "C16–C18": 1.43, "C20–C22": 1.46, "C22–C24": 1.35, "C24–C26": 1.5, "C26–C29": 1.52, "C20–C32": 1.36, "C29–C32": 1.5}, "bader_charge_e": 0.31, "bader_charges_e": {"Ru1": 0.87, "C2": 0.04, "C6": 0.05, "C9": -0.04, "C10": -0.08, "C12": -0.08, "C14": -0.07, "C16": -0.05, "C18": -0.07, "C20": -0.07, "C22": -0.04, "C24": -0.04, "C26": 0.03, "C29": 0.04, "C32": 0.01, "O34": -0.82}, "work_function_eV": {"the_layer_alone": 6.06, "with_it": 4.25}, "wavenumbers_cm-1": "39i 12 38 47 56 67 70 92 111 121 130 147 154 166 225 243 249 307 325 334 337 367 394 416 419 468 472 509 524 526 557 588 607 672 720 747 759 762 820 856 863 893 921 928 934 936 948 954 961 977 979 1002 1007 1014 1051 1053 1073 1114 1128 1137 1140 1158 1179 1209 1232 1275 1293 1307 1316 1357 1368 1370 1384 1389 1392 1398 1422 1435 1446 1448 1483 1499 1530 1611 2673 2861 2940 2948 2975 2990 3015 3015 3024 3049 3065 3076 3083 3096 3098 3116 3119 3127", "to_the_nearest_spectators_Å": ["Ru1–O(l) 1.92", "H30–O(l) 2.34", "H7–O(l) 2.34"]}}, "notes": ["Some of the clean face's values are from a cell of another width.", "The clean face's top is no saddle.", "The two faces' tops are bound in unlike ways, so their difference includes a change of path."], "run_times": ["a search for a fragment's layers with the learned potential PET-MAD (137 atoms): 3,325 s on 16 vCPUs (AMD EPYC).", "anneals by molecular dynamics, and relaxations with a learned potential, and not DFT (112 atoms): 113 s on one shared H100.", "relaxations with a learned potential, and not DFT (112 atoms): 1 s on one shared H100.", "rev-vdW-DF2 relaxation of a slab in our DFT code, 4 runs (112 atoms): 83 to 99 s each on 16 vCPUs (AMD EPYC).", "rev-vdW-DF2 single point on a slab in our DFT code, with a search for lower electronic states, 3 runs (112 atoms): 66 to 700 s each on 16 vCPUs (AMD EPYC).", "a search for a fragment's poses with the learned potential PET-MAD (133 atoms): 677 s on 16 vCPUs (AMD EPYC).", "a search for a step's saddles with the learned potential PET-MAD, 2 runs (134 to 146 atoms): 6,317 to 7,739 s each on 16 vCPUs (AMD EPYC).", "a search for a fragment's poses among spectators with the learned potential PET-MAD (145 atoms): 494 s on 16 vCPUs (AMD EPYC).", "rev-vdW-DF2 search for a saddle and its ends in our DFT code, with the learned potential PET-MAD choosing the steps (146 atoms): 40,460 s on 16 vCPUs (AMD EPYC).", "r²SCAN+rVV10 single point on a slab in our DFT code, with a search for lower electronic states, 2 runs (112 to 146 atoms): 411 to 675 s each on 16 vCPUs (AMD EPYC).", "optB88-vdW single point on a slab in our DFT code, with a search for lower electronic states, 2 runs (112 to 146 atoms): 93 to 208 s each on 16 vCPUs (AMD EPYC).", "RPBE single point on a slab in our DFT code, with a search for lower electronic states, 2 runs (112 to 146 atoms): 111 to 186 s each on 16 vCPUs (AMD EPYC).", "rev-vdW-DF2 relaxation of a held top in our DFT code, with the learned potential PET-MAD choosing the steps (146 atoms): 974 s on 16 vCPUs (AMD EPYC).", "rev-vdW-DF2 single point on a slab in our DFT code, with a search for lower electronic states (146 atoms): 746 s on 32 vCPUs (AMD EPYC).", "a run of our DFT code that needed more memory (146 atoms): 513 s on 16 vCPUs (AMD EPYC).", "rev-vdW-DF2 force constants of an adsorbate by finite differences in our DFT code (146 atoms): 2,154 s on 32 vCPUs (AMD EPYC).", "rev-vdW-DF2 force constants of an adsorbate by finite differences in our DFT code, 5 runs (146 atoms): 2,012 to 3,963 s each on 16 vCPUs (AMD EPYC)."]}